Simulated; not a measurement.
{"formula": "C5H5AgClN3O3", "space_group": "P2_12_12", "property": "orbital make-up of the electronic states", "method": {"name": "r²SCAN+rVV10, with Löwdin's projections of the states", "program": "our DFT code", "known_error": "In our tests on 61 crystals, our DFT code and VASP agreed within 0.05 eV on a centre and 1 point on a share nine times in ten, but another choice of orbitals often changes a share by 10 to 60% of itself, and typically moves a centre by 0.1 eV, or by 0.3 for an early metal's d and 0.7 for a metal's p."}, "notes": ["Our DFT code projects the states on free atoms' orbitals, made orthogonal by Löwdin's method, and our own script averages over energy, so counts and shares are approximate.", "A shell's centre is the mean energy of the middle 80% of its filled states, over all its element's atoms, and its marks are the means around their 10% and 90% points. Its count includes its share of the bonds, so a formally empty shell has one too.", "Energies are from the valence-band top, and states are counted down to −12 eV. A shell may have gaps between its marks, so its centre is a mean and needn't be a level. Weight in a distant band can pull a mark far out, and the centre too.", "The shares of the highest filled and the lowest empty state are means over any states that are degenerate with them. Those within 0.3 eV can differ, since a flatter band nearby can outweigh that state.", "The rest of the states lies in shells that aren't named, such as most elements' outer s, or in no orbital, as between the atoms. Most metals' empty p shells aren't projected on, so their neighbours' counts and shares take in part of that weight.", "The remaining notes are on the crystal's structure and ground state.", "r²SCAN+rVV10 puts Cu's and Ag's filled d levels too high, so such a compound's gap is typically 0.6 to 1.1 eV too narrow, and can close."], "caution": "Some of these results are doubtful; see the notes after them.", "structure": {"cell": {"a": 7.677, "b": 13.062, "c": 8.171}, "sites": [["Ag", "4c", 0.1007, 0.2337, 0.2965], ["C", "4c", 0.085, 0.6528, 0.009], ["C", "4c", 0.1618, 0.5817, 0.2548], ["C", "4c", 0.1869, 0.5847, 0.9178], ["C", "4c", 0.2238, 0.0101, 0.9927], ["C", "4c", 0.2357, 0.0094, 0.8235], ["O", "4c", 0.1268, 0.3969, 0.5315], ["O", "4c", 0.1245, 0.9058, 0.3423], ["O", "4c", 0.1791, 0.7773, 0.5021], ["N", "4c", 0.0718, 0.6521, 0.1702], ["N", "4c", 0.2061, 0.5954, 0.7494], ["N", "4c", 0.2272, 0.86, 0.4376], ["H", "4c", 0.0949, 0.6162, 0.6902], ["H", "4c", 0.1461, 0.5834, 0.3861], ["H", "4c", 0.1465, 0.9537, 0.0575], ["H", "4c", 0.1678, 0.9517, 0.7526], ["H", "4c", 0.2599, 0.5314, 0.698], ["Cl", "4c", 0.0298, 0.2536, 0.9042]], "relaxed_in": "r²SCAN+rVV10", "starting_structure": "a measured one from the Crystallography Open Database"}, "values": {"filled_shells": {"Ag 4d": {"electrons_per_atom": 9.9, "centre_eV": -1.63, "lower_mark_eV": -3.4, "upper_mark_eV": -0.5}, "C 2p": {"electrons_per_atom": 2.7, "centre_eV": -5.82, "lower_mark_eV": -10.5, "upper_mark_eV": -1.6}, "O 2p": {"electrons_per_atom": 4.5, "centre_eV": -4.09, "lower_mark_eV": -9.1, "upper_mark_eV": -1.2}, "N 2p": {"electrons_per_atom": 3.2, "centre_eV": -6.39, "lower_mark_eV": -9.8, "upper_mark_eV": -1.8}, "H 1s": {"electrons_per_atom": 0.6, "centre_eV": -6.98, "lower_mark_eV": -10.7, "upper_mark_eV": -4.1}, "Cl 3p": {"electrons_per_atom": 5.0, "centre_eV": -4.11, "lower_mark_eV": -7.4, "upper_mark_eV": -2.3}}, "shares_within_0.3_eV_of_the_valence_band_top_percent": {"Ag 4d": 39, "N 2p": 18, "O 2p": 18, "C 2p": 17, "Cl 3p": 1, "the rest": 6}, "shares_within_0.3_eV_of_the_conduction_band_bottom_percent": {"C 2p": 59, "N 2p": 24, "O 2p": 6, "Cl 3p": 3, "Ag 4d": 1, "H 1s": 1, "the rest": 7}, "shares_of_the_highest_filled_state_percent": {"Ag 4d": 35, "C 2p": 21, "O 2p": 20, "N 2p": 17, "Cl 3p": 2, "the rest": 5}, "shares_of_the_lowest_empty_state_percent": {"C 2p": 63, "N 2p": 22, "O 2p": 4, "Cl 3p": 3, "Ag 4d": 1, "the rest": 7}}, "ground_state": {"method": "r²SCAN+rVV10", "program": "our DFT code", "energy_above_hull_meV_per_atom": 459, "magnetic_order": "none"}, "notes_on_the_results": {"notes": ["What a shell has below the lowest energy that is counted, as in the 2s bands of N, O and F, is left out, so its count can be short. That limit may run through a band here, so the marks and centres of C 2p and H 1s may depend on it.", "The remaining notes are on the crystal's structure and ground state.", "Its volume ends 5% smaller than in the measured structure from which it began. The calculation leaves out thermal and zero-point expansion."]}, "run_times": {"this_property": ["Our DFT code, r²SCAN+rVV10 single point with density of states (72 atoms, 36 k-points, 280-point k-mesh for the density of states): 4.2 min on 16 vCPUs (AMD EPYC)."]}}